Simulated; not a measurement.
{"formula": "Cs5BiO", "space_group": "Immm", "property": "refractive index and optical absorption", "method": {"name": "r²SCAN with spin–orbit coupling, by independent particles, with the shift that would give HSE06's gap without the coupling, and without excitons, local fields or phonons", "program": "dft", "known_error": "In our tests it missed 15 measured gaps of compounds of Tl, Pb or Bi by 0.4 eV on average, mostly too low, and eight refractive indices were 4% too high."}, "notes": ["Each transition is smeared by 0.1 eV, which limits how well an onset is placed.", "The remaining notes are on the crystal's structure and ground state.", "The ground state's two gaps alone don't show whether spin–orbit coupling has inverted the bands.", "Without spin–orbit coupling, the gap in r²SCAN+rVV10 of a compound of Pb, Bi or Po can be far wider than the real one, as it is in PbTe and Bi₂Te₃.", "With spin–orbit coupling a gap in r²SCAN+rVV10 is usually too narrow, unless the bands are inverted, so it needn't be nearer the real one than the gap without."], "caution": "The crystal's structure or ground state is in some doubt; see the notes after the results.", "values": {"refractive_index_at_long_wavelengths": 2.72, "electronic_permittivity": 7.4, "refractive_index_at_589_nm": 2.95, "refractive_index_at_589_nm_by_polarisation": {"along a": 2.68, "along b": 2.89, "along c": 3.26}, "birefringence_at_long_wavelengths": 0.073, "birefringence_at_589_nm": 0.578, "abbe_number": null, "onset_of_direct_absorption_at_1_per_μm_eV": 0.63, "onset_above_band_gap_eV": 0.21, "onset_of_direct_absorption_at_10_per_μm_eV": 1.64, "direct_absorption_at_589_nm_per_μm": 18, "efficiency_of_an_ideal_solar_cell_0.5_μm_thick_by_direct_absorption_percent": 9.9}, "structure": {"cell": {"a": 6.32, "b": 8.106, "c": 11.704}, "sites": [["Cs", "2a", 0, 0, 0], ["Cs", "8l", 0, 0.2506, 0.345], ["Bi", "2d", 0.5, 0, 0.5], ["O", "2b", 0, 0.5, 0.5]], "relaxed_in": "r²SCAN+rVV10", "starting_structure": "a calculated one from the Alexandria database"}, "ground_state": {"method": "r²SCAN+rVV10", "program": "dft", "energy_above_hull_meV_per_atom": 6, "magnetic_order": "none"}, "notes_on_the_results": {"notes": ["Every transition is moved up by 0.16 eV, which without the coupling would make the least direct gap 0.70 eV, as in HSE06. The coupling narrows r²SCAN's least direct gap by 0.23 eV, to 0.31 eV, which the shift makes 0.47 eV. It narrows r²SCAN's band gap by 0.25 eV, and the same change turns the 0.68 eV in HSE06 into 0.43 eV.", "Some polarisation reaches 1 per μm at 0.54 eV, and at 0.73 eV all of them do, a spread of 0.19 eV. By axis, it is first reached at 0.71 eV along a, 0.54 eV along b and 0.73 eV along c. In between, the strongest absorption falls back to 1.7 per μm, at 0.70 eV.", "Up to 7 eV, the mean ε₂, smoothed by 0.1 eV, has peaks of 7.3 at 2.3 eV and 7.3 at 3.2 eV.", "Light of 589 nm lies above the direct gap, so the index there is the real part of a complex one, which we haven't tested and which can change fast with the wavelength. The mean index doesn't rise from 656 nm to 486, where it is 2.76 and 2.40, so it has no Abbe number.", "Sunlight (AM1.5G) offers 66.8 mA/cm² above the band gap of 0.43 eV, of which a film 500 nm thick on a mirror, with no reflection at its front, absorbs 61.1. With only the radiative loss of a perfect absorber with that gap, a film's efficiency would be 9.9%.", "Without the coupling, by the same functional and shift, absorption would reach 1 per μm at 1.01 eV, which is 0.33 eV above its band gap of 0.68 eV; the spread between polarisations would be 0.34 eV; at 589 nm the absorption would be 9.9 per μm and the index 3.05; a film's efficiency would be 18.5%.", "The remaining notes are on the crystal's structure and ground state.", "The crystal's strongest bonds, judged by their lengths, formed layers before its relaxation, and now form a three-dimensional network."]}, "run_times": {"this_property": ["r²SCAN single point, 2 runs (7 atoms): 5 s (32 k-points) and 13 s (144 k-points) on 4 vCPUs (Intel Xeon).", "r²SCAN single point with band energies (7 atoms, 72 k-points, bands at 122 k-points): 11 s on 16 vCPUs (AMD EPYC).", "r²SCAN single point with band energies (7 atoms, 72 k-points, bands at 33 k-points): 11 s on 4 vCPUs (Intel Xeon).", "HSE06 single point with band energies (7 atoms, 75 k-points, bands at 6 k-points): 15 s on 16 vCPUs (Intel Xeon 6975P-C).", "r²SCAN+SOC single point with band energies (7 atoms, 72 k-points, with a search for the band edges over many further k-points): 12 s on 16 vCPUs (AMD EPYC).", "r²SCAN+SOC ground state and band symmetries (7 atoms, 4×4×4 k-mesh): 29 s on 16 vCPUs (AMD EPYC).", "r²SCAN+SOC single point with independent-particle optics (7 atoms, 128 k-points, 3,456-point k-mesh for the optics, 166 bands): 6.1 min on 16 vCPUs (AMD EPYC).", "r²SCAN single point with independent-particle optics (7 atoms, 128 k-points, 3,456-point k-mesh for the optics, 83 bands): 52 s on 16 vCPUs (AMD EPYC).", "r²SCAN single point with independent-particle optics (7 atoms, 128 k-points, 83 bands, k·p interpolation between the k-points): 47 s on 4 vCPUs (AMD EPYC).", "Together these used 2.2 vCPU-hours."]}}